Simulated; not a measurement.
{"material": "amorphous In₈₂Sn₁₈ oxide", "family": "amorphous oxide semiconductors", "design": {"base": "In", "second": "Sn", "second_percent": 18, "third": null, "third_percent": 0, "fourth": null, "fourth_percent": 0}, "nominal_atomic_percent": {"In": 31.66, "O": 61.39, "Sn": 6.95}, "method": "One cell of this glass, which learned potentials quenched from the melt and DFT then relaxed. One cell's values scatter about the glass's. Springs kept the hot anions from pairing. So fast a quench leaves more disorder than a real glass has, and the composition may really crystallise or unmix. VASP then calculated the cells in r²SCAN+rVV10 at one k-point, without spin. A cell counts as relaxed if no force is over 0.15 eV/Å. A learned potential proposes how the ions follow a strain or a field, and directions in which it slides are pinned. That can leave one cell's modulus a fifth too high. The moduli are Voigt's averages, an upper bound. Neighbours are counted within 1.32 times the cation's usual distance to its three nearest anions, and their means are over the cations. The mean bond length averages each kind of bond's median. The formation energy is from the elements' crystals and molecules, whose runs had their own cutoff and k-meshes, with no correction. The electrons' responses are plain r²SCAN's. ε∞ is from our DFT code, by perturbation theory on a 3×3×3 mesh, with the cells as VASP had relaxed them. The ions' part of κ is VASP's, with Born charges from a finite field at one k-point. The spectrum is VASP's, of independent electrons on a 3×3×3 mesh, with the empty bands raised by HSE06's shift. Tauc's line is fitted where α is 30,000 to 200,000 per cm, and no gap is given where it ends well below the cells' lowest transitions. The index is at 633 nm, from our DFT code's ε∞, with that spectrum's dispersion.", "check_against_measurements": {"summary": "Against measurements on dense films and bulk glasses of oxides and oxynitrides, this method's mean error, and its root-mean-square error in a change, were: density 1% low and 5% (45 cases); Young's modulus 18% low and 21% (29 cases); index 1% high and 3% (34 cases); dielectric constant κ 3% low and 37% (76 cases); Tauc gap 13% low and 23% (31 cases, and 1 with no value). Over amorphous materials of all sorts, they were 1% high and 2% for 50 bond lengths, and 1% high and 13% for 53 coordination numbers. No formation energy or thermal conductivity was compared. Those cases had ε∞ from VASP's finite field at one k-point, so the index and κ with our DFT code's ε∞ haven't been compared with measurements.", "properties": {"density": {"bar": "met", "least_change_taken_as_resolved": "12%"}, "Young's modulus": {"bar": "missed, with an error in a change of 21% (23% among films), against a bar of 11% and 64% for predicting no change", "least_change_taken_as_resolved": "26%"}, "refractive index": {"bar": "missed, with an error in a change of 4.1% among films, against a bar of 3.5% and 19% for predicting no change", "least_change_taken_as_resolved": "7%"}, "dielectric constant κ": {"bar": "missed, with an error in a change of 37% (45% among films), against a bar of 15% and 90% for predicting no change", "least_change_taken_as_resolved": "57%"}, "mean bond length": {"bar": "missed, with an error in a change of 2.7% among films, against a bar of 2% and 22% for predicting no change", "least_change_taken_as_resolved": "4%"}, "mean coordination number": {"bar": "missed, with an error in a change of 13% (15% among films), against a bar of 10% and 69% for predicting no change", "least_change_taken_as_resolved": "17%"}}}, "atoms_in_the_cell": {"In": 32, "O": 62, "Sn": 7}, "density_g_per_cm3": 6.876, "youngs_modulus_gpa": 126.708, "mean_coordination": 5.692, "mean_bond_length_angstrom": 2.145, "formation_energy_ev_per_atom": -1.805, "static_dielectric_constant": 15.835, "refractive_index": 2.183, "bulk_modulus_gpa": 117.627, "shear_modulus_gpa": 47.978, "electronic_dielectric_constant": 4.47, "hse06_gap_between_levels_at_gamma_ev": 2.135, "failures": [], "structure_from_the_learned_potential": {"cubic_cell_side_angstrom": 11.012, "positions_angstrom": {"In": [[7.136, 0.301, 6.671], [5.767, 2.239, 1.734], [8.5, 7.82, 3.586], [0.663, 8.362, 4.733], [10.931, 5.277, 6.876], [2.496, 0.42, 2.954], [2.326, 3.385, 0.976], [5.493, 10.913, 3.731], [3.326, 8.052, 2.517], [8.833, 8.171, 6.741], [10.414, 2.084, 7.062], [4.803, 1.398, 9.185], [6.191, 8.744, 8.909], [4.34, 5.988, 7.486], [10.258, 1.538, 1.43], [1.176, 8.143, 7.966], [1.003, 1.031, 9.794], [2.315, 0.323, 6.204], [0.388, 3.233, 3.884], [8.052, 2.77, 4.687], [2.497, 3.152, 7.866], [5.411, 8.209, 5.388], [2.48, 6.743, 10.367], [7.66, 4.729, 7.503], [4.777, 2.717, 5.626], [8.003, 2.098, 9.781], [10.118, 0.139, 4.383], [9.427, 10.238, 9.525], [0.222, 9.25, 1.478], [6.06, 5.325, 3.961], [0.406, 5.961, 1.998], [9.085, 7.131, 9.903]], "O": [[7.383, 7.208, 5.24], [1.668, 9.394, 6.382], [5.034, 7.953, 7.454], [10.056, 4.581, 2.813], [4.995, 10.318, 9.544], [2.402, 6.399, 8.225], [1.844, 4.547, 2.781], [4.364, 0.736, 2.07], [0.44, 2.725, 10.892], [3.542, 0.972, 4.689], [1.616, 7.474, 1.196], [9.62, 10.594, 2.296], [8.915, 1.084, 5.916], [4.497, 6.276, 10.573], [7.056, 8.658, 2.26], [4.523, 6.301, 5.323], [1.146, 4.539, 5.345], [2.229, 8.801, 9.74], [6.99, 0.554, 2.331], [6.789, 5.176, 0.382], [0.512, 3.693, 8.165], [10.738, 6.126, 8.922], [10.499, 7.697, 2.91], [10.848, 7.222, 6.305], [4.188, 9.251, 3.987], [2.991, 0.824, 10.383], [8.759, 2.768, 0.681], [9.811, 1.189, 8.873], [1.373, 5.073, 0.028], [7.054, 3.548, 2.887], [9.402, 3.88, 6.264], [7.61, 6.149, 2.619], [6.697, 4.153, 5.69], [5.752, 4.757, 8.46], [4.338, 3.724, 1.158], [6.048, 2.468, 10.61], [3.91, 1.584, 7.261], [7.839, 0.059, 10.577], [8.063, 6.725, 8.055], [4.361, 3.934, 3.957], [7.795, 9.696, 7.931], [2.309, 9.919, 1.498], [1.344, 1.253, 7.82], [2.119, 7.024, 3.973], [3.508, 4.262, 6.484], [8.843, 3.924, 9.108], [10.939, 10.943, 0.083], [6.52, 9.929, 5.3], [9.677, 5.614, 0.357], [7.089, 7.888, 10.53], [9.446, 8.782, 0.255], [3.535, 3.353, 9.623], [9.66, 2.038, 3.474], [4.896, 6.556, 2.602], [1.233, 1.949, 2.274], [0.901, 10.176, 3.671], [4.577, 8.608, 0.854], [10.226, 8.702, 8.481], [9.535, 9.2, 5.01], [6.327, 1.527, 4.987], [0.612, 1.524, 5.32], [6.688, 1.663, 8.137]], "Sn": [[2.89, 5.207, 4.506], [3.493, 9.951, 10.857], [7.926, 10.119, 1.28], [6.025, 7.069, 1.035], [10.691, 4.399, 9.972], [5.172, 4.373, 10.397], [8.375, 4.548, 1.613]]}}, "structure_relaxed_by_dft": {"cubic_cell_side_angstrom": 10.991, "positions_angstrom": {"In": [[7.112, 0.302, 6.659], [5.739, 2.271, 1.759], [8.472, 7.829, 3.575], [0.655, 8.334, 4.717], [10.918, 5.259, 6.862], [2.496, 0.41, 2.955], [2.329, 3.351, 0.97], [5.492, 10.892, 3.712], [3.308, 8.042, 2.516], [8.806, 8.153, 6.725], [10.399, 2.065, 7.053], [4.805, 1.4, 9.177], [6.162, 8.725, 8.901], [4.325, 5.971, 7.474], [10.238, 1.528, 1.428], [1.162, 8.113, 7.947], [1.004, 1.002, 9.774], [2.329, 0.299, 6.186], [0.389, 3.22, 3.887], [8.043, 2.767, 4.679], [2.5, 3.12, 7.847], [5.374, 8.2, 5.376], [2.471, 6.727, 10.344], [7.645, 4.713, 7.488], [4.778, 2.706, 5.616], [7.994, 2.105, 9.767], [10.096, 0.135, 4.38], [9.392, 10.212, 9.494], [0.214, 9.224, 1.464], [6.072, 5.352, 3.985], [0.416, 5.947, 2.006], [9.059, 7.107, 9.89]], "O": [[7.327, 7.153, 5.204], [1.683, 9.348, 6.362], [5.012, 7.944, 7.44], [10.033, 4.581, 2.829], [4.99, 10.307, 9.54], [2.39, 6.38, 8.201], [1.849, 4.518, 2.776], [4.352, 0.74, 2.047], [0.444, 2.703, 10.859], [3.546, 0.985, 4.677], [1.609, 7.459, 1.183], [9.588, 10.557, 2.304], [8.904, 1.063, 5.915], [4.493, 6.278, 10.535], [7.005, 8.684, 2.277], [4.488, 6.302, 5.316], [1.16, 4.527, 5.341], [2.223, 8.796, 9.711], [6.982, 0.589, 2.324], [6.782, 5.171, 0.37], [0.521, 3.675, 8.15], [10.737, 6.129, 8.912], [10.471, 7.679, 2.903], [10.813, 7.195, 6.277], [4.157, 9.253, 3.981], [2.988, 0.845, 10.385], [8.761, 2.782, 0.677], [9.787, 1.186, 8.862], [1.386, 5.049, 0.032], [7.052, 3.575, 2.896], [9.389, 3.863, 6.234], [7.59, 6.185, 2.568], [6.678, 4.141, 5.692], [5.749, 4.759, 8.447], [4.326, 3.745, 1.158], [6.045, 2.468, 10.604], [3.921, 1.546, 7.249], [7.807, 0.065, 10.549], [8.049, 6.709, 8.036], [4.382, 3.927, 3.941], [7.766, 9.674, 7.92], [2.294, 9.898, 1.493], [1.345, 1.214, 7.802], [2.102, 6.995, 3.955], [3.51, 4.237, 6.474], [8.842, 3.925, 9.083], [10.906, 10.909, 0.085], [6.51, 9.896, 5.287], [9.674, 5.604, 0.362], [7.076, 7.873, 10.515], [9.415, 8.759, 0.252], [3.532, 3.348, 9.603], [9.641, 2.03, 3.468], [4.876, 6.543, 2.605], [1.228, 1.934, 2.273], [0.896, 10.153, 3.668], [4.568, 8.593, 0.85], [10.207, 8.696, 8.436], [9.497, 9.179, 5.007], [6.328, 1.518, 4.966], [0.627, 1.519, 5.312], [6.684, 1.69, 8.113]], "Sn": [[2.897, 5.185, 4.48], [3.48, 9.942, 10.838], [7.896, 10.121, 1.28], [6.018, 7.057, 1.041], [10.687, 4.391, 9.955], [5.165, 4.369, 10.374], [8.365, 4.554, 1.613]]}}, "run_times": ["r²SCAN response to a field in our DFT code, 4 runs (101 atoms): 29 to 46 s each on one H100."]}